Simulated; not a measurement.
{"property": "capture of carriers at a defect's level", "host": "monoclinic ZrO₂", "formula": "ZrO2", "space_group": "P2_1/c", "defect": "Hg on a site of Zr", "symbol": "Hg_Zr", "level": "(-1/-2)", "series": ["Capture at the levels of Hg_Zr in monoclinic ZrO₂", "Capture at the (-1/-2) level of Hg_Zr in monoclinic ZrO₂, alone and with a neighbouring defect", "Capture at the (-1/-2) level of defects on a site of Zr in monoclinic ZrO₂", "Capture at the (-1/-2) level of Hg on a cation's site, in several hosts"], "method": "Every value is calculated by DFT, and not measured, in our plane-wave PAW DFT code. Each is under its method's name: the screened hybrid HSE06; DD-r²SCAN, which is r²SCAN with a share of 1/ε∞ = 0.206 of unscreened exact exchange; the middle-range hybrid HISS; or plain r²SCAN, whose gap is too narrow. The cell has 144 sites, on r²SCAN's lattice, with one mean-value k-point and smooth cutoffs centred on 510 eV (HSE06 and HISS) and 540 eV (DD-r²SCAN and r²SCAN). Each charge's start came from a search of many sites, shapes and spins in r²SCAN and HSE06. HSE06 relaxed those starts. To find two states that a downhill path joins, one charge's structure is then given the other charge and relaxed. Each method relaxed both states at those spins, and followed each along the line through the minima, with closed shells kept unpolarised. Lower electronic states were searched for at both minima's structures, and not at the other points. The points take a looser SCF tolerance than the default, which moved a test's energy by under 0.2 meV. Where the carrier leaves its orbital on the defect, the difference of the two curves is extended as a straight line. Levels have Kumagai and Oba's correction (Phys. Rev. B 89, 195205), and count from that method's own band edges. The ions beyond the cell are added, as a second vibration that a point charge displaces, to the relaxation energies, Huang–Rhys factors, light, barriers and cross-sections. Cross-sections follow Alkauskas, Yan and Van de Walle (Phys. Rev. B 90, 075202), on each method's anharmonic curves. All take HSE06's electron–phonon coupling with the bands within 26 meV of the edge, uncorrected for the cell's charge, and a point charge's Sommerfeld factor at HSE06's harmonic mean mass. That analysis is by our own code. There is no spin–orbit coupling, dispersion term, vibrational entropy or narrowing of the gap by vibrations.", "lab_check": {"result": "This kind missed most of the marks that were set before it was compared with measurements. Only its levels passed. The figures are HSE06's, mostly for Si, Ge and GaN, and no gate oxide or silicon nitride was checked.", "levels": "Passed in HSE06 and DD-r²SCAN, and missed in the other two. 55 of 57 were found, and missed by 0.13 eV on average (10% of the gap), and by up to 0.67. DD-r²SCAN's missed by 0.13, HISS's by 0.18 and r²SCAN's by 0.28. Differences within a host missed by 0.14 eV, which is 90% of their mean size, though those over 0.2 eV had the right sign in 93% of pairs. The only three in oxides (Ga₂O₃ and ZnO) were all about 0.4 eV too shallow (34 to 71% of their depth). HSE06's gaps of GaN and AlN are 8% too narrow, and the other hybrids' 5 to 16% too wide. Oxides' gaps may be further off.", "relaxation_energies": "Missed. 20 were too large by 0.17 eV on average (53% of the measured mean), as an offset and not a factor, and the other hybrids' were larger still. In GaN about 0.07 eV of that comes from how the measured ones are defined. Changes within a host were good to 28%, and those over 0.1 eV had the right sign in 96% of pairs. Ten phonon energies were 37% too low, largely as they leave out the ions beyond the cell.", "light": "Missed. All 16 energies were too low, by 0.45 eV on average (17%; DD-r²SCAN's missed by 12% and HISS's by 11%) and by up to 1.3 in ZnO, though changes over 0.2 eV within a host all had the right sign. Ten widths in GaN were within 11% on average, but their order was unreliable.", "cross_sections": "Missed badly. 30 of 44 got a value. The 16 that release under three times their relaxation energy were off by a median factor of 10, and by up to 10⁵. The other 14 were off by a median factor of about 6,000, and by up to 10¹⁰ or more, nearly all too low, as were all 7 at attractive centres.", "barriers": "Missed. The cross-sections' own had a value for only 11, which missed by 0.02 eV on average, or as much as their size. Of the 16 classical barriers on the curves, 8 were under 0.1 eV, and the rest were 0.12 to 2.3 eV. So a high barrier or a small cross-section here doesn't show that the real capture is slow."}, "known_error": "A random sample, of 69 levels of 25 defects, was repeated in HSE06 in a cell about twice as large, at one k-point. In gaps over 2 eV the levels moved by 0.3% of the gap on average, the relaxation energies by 1.5% of their mean and the barriers by 5% of theirs. In narrower gaps those were 1.3%, 7% and 27%, the last mostly in a few cases. Cross-sections typically moved under twofold, but at worst by over 10⁵ (in Ge). By the later, fuller set of those repeats, about one in nine distances between the minima, and one in seven Huang–Rhys factors, moved by 10% or more. Searching 26 crossings in all coordinates changed their barriers by about 20% of their mean, and lowered 5 by over 0.1 eV. In a small cell, VASP's HSE06 repeated 172 sums of the two relaxation energies to 0.3% of their mean in the wider gaps, and to 0.5% in the narrower. In one more it ended in another electronic state, and was 55% higher. A barrier that rests on an extended curve is rough. Searching 47 defects again, with three times the random moves, found a state that was over 0.1 eV lower at 5 of their 154 stable charges (3%), all in oxides.", "definitions": "Q is the mass-weighted distance along the straight line from the higher charge's minimum (x = 0) to the lower's (x = 1). A charge's relaxation energy is its energy at the other's structure above its own minimum. Its phonon energy is from the cell's curvature along Q about that minimum, and its Huang–Rhys factor counts the phonons in its relaxation. A barrier on the curves is the least classical energy at which the two states meet, with the carrier at its band's edge. Tunnelling or a crossing off the line can make a real activation energy far lower, and a repulsive centre's field adds to it. Marcus's is (released − λ)²/4λ, for the mean relaxation energy λ, where the two are within twofold. A capture is inverted if it releases more than the final charge's relaxation energy. Light's energies are vertical ones, between the level and that band's edge. They're given where they lie in the gap and both charges keep the carrier on the defect, and don't show that it glows. A width is at half height, for a Gaussian. It takes one vibration along the line for all those in the cell, and so is narrower than they would give wherever soft and stiff ones both take part. A cross-section is for direct capture by many phonons alone, into one final structure, and is the coefficient over √(3kT/m), with the density-of-states mass. It leaves out capture through excited or hydrogen-like states, other vibrations, Auger capture and light, so a real one can be far larger. The carrier is taken to be in its band, though many oxides trap holes by themselves. A host's atom between the sites, with an empty site beside it, has sometimes just swung aside by about 1 Å, with its bonds whole. A small v is a vacancy.", "notes_with_values_in_HSE06_unless_they_name_another_method": ["In this host HSE06 traps a hole with no defect, about 0.18 eV from its band's edge. So a defect binds one only by as much as its level is deeper than that.", "Some of these results are doubtful; see the notes after them."], "band_gap_eV": {"HSE06": 5.29, "DD-r²SCAN": 6.01, "HISS": 6.14, "r²SCAN": 4.15}, "level_above_valence_band_eV": {"HSE06": 1.35, "DD-r²SCAN": 1.69, "HISS": 1.78, "r²SCAN": 0.86}, "distance_between_the_minima_u½Å": {"HSE06": 2.92, "DD-r²SCAN": 2.71, "HISS": 2.6, "r²SCAN": 2.48}, "longest_move_of_an_atom_Å": {"HSE06": 0.15, "DD-r²SCAN": 0.16, "HISS": 0.16, "r²SCAN": 0.13}, "part_of_each_relaxation_energy_from_ions_beyond_the_cell_eV": 0.27, "states": [{"charge": -1, "net_spin_μB": 1, "relaxation_energy_eV": {"HSE06": 0.82, "DD-r²SCAN": 0.85, "HISS": 1.0, "r²SCAN": 0.64}, "phonon_energy_meV": {"HSE06": 25, "DD-r²SCAN": 28, "HISS": 32, "r²SCAN": 25}, "Huang_Rhys_factor": {"HSE06": 25.0, "DD-r²SCAN": 24.0, "HISS": 26.0, "r²SCAN": 18.0}}, {"charge": -2, "net_spin_μB": 0, "structure_in_HSE06": "One Hg lies on a 7-fold site of Zr, with 7 O at 2.21 to 2.48 Å.", "relaxation_energy_eV": {"HSE06": 0.97, "DD-r²SCAN": 0.98, "HISS": 1.17, "r²SCAN": 0.83}, "phonon_energy_meV": {"HSE06": 26, "DD-r²SCAN": 29, "HISS": 35, "r²SCAN": 27}, "Huang_Rhys_factor": {"HSE06": 30.0, "DD-r²SCAN": 27.0, "HISS": 29.0, "r²SCAN": 24.0}}], "electron_capture": {"reaction": "Hg_Zr(-1) + e⁻ → Hg_Zr(-2)", "centre": "repulsive", "energy_released_eV": {"HSE06": 3.94, "DD-r²SCAN": 4.32, "HISS": 4.35, "r²SCAN": 3.29}, "barrier_on_the_curves_eV": {"DD-r²SCAN": "over 2.5"}, "Marcus's_barrier_eV": {"HSE06": "over 2.5", "DD-r²SCAN": "over 2.5", "HISS": 2.45, "r²SCAN": 2.24}, "emitted_light_eV": {"HSE06": 2.97, "DD-r²SCAN": 3.34, "HISS": 3.18, "r²SCAN": 2.46}, "its_width_at_0_K_eV": {"HSE06": 0.49, "DD-r²SCAN": 0.49, "HISS": 0.54, "r²SCAN": 0.48}, "absorbed_light_that_frees_the_carrier_eV": {"HSE06": 4.76, "DD-r²SCAN": 5.17, "HISS": 5.35, "r²SCAN": 3.93}, "doubts_on_the_cross_section": "In HSE06 the capture releases over three times its relaxation energy, where one vibration gives far too little, and other routes usually take over.", "direct_multiphonon_cross_section_at_300_K_cm²": {"HSE06": "under 1e-24", "DD-r²SCAN": "under 1e-24", "HISS": "under 1e-24", "r²SCAN": "under 1e-24"}, "in_HSE06": {"coupling_eV_per_u½Å": 0.0078, "coupling_taken_at": "Hg_Zr(-2)", "Sommerfeld_factor_at_300_K": 0.012}}, "hole_capture": {"reaction": "Hg_Zr(-2) + h⁺ → Hg_Zr(-1)", "centre": "attractive", "energy_released_eV": {"HSE06": 1.35, "DD-r²SCAN": 1.69, "HISS": 1.78, "r²SCAN": 0.86}, "barrier_rests_on_an_extended_curve_in": "HSE06, DD-r²SCAN, HISS and r²SCAN", "barrier_on_the_curves_eV": {"r²SCAN": 0.03}, "Marcus's_barrier_eV": {"HSE06": 0.06, "DD-r²SCAN": 0.16, "HISS": 0.11, "r²SCAN": 0.01}, "emitted_light_eV": {"HSE06": 0.53, "DD-r²SCAN": 0.84, "HISS": 0.78, "r²SCAN": 0.23}, "its_width_at_0_K_eV": {"HSE06": 0.41}, "absorbed_light_that_frees_the_carrier_eV": {"HSE06": 2.32, "DD-r²SCAN": 2.67, "HISS": 2.96, "r²SCAN": 1.69}, "doubts_on_the_cross_section": "With the coupling at Hg_Zr(-2) instead, HSE06 gives 1.2e-16 cm². An attractive centre often captures much faster through its hydrogen-like states. A value over 1.3e-14 cm² passes what s-wave scattering allows at 300 K, so it only shows that the capture is very fast.", "direct_multiphonon_cross_section_at_300_K_cm²": {"HSE06": 8.9e-15, "DD-r²SCAN": 1.3e-15, "HISS": 3.8e-15, "r²SCAN": 5.8e-14}, "its_range_among_the_hybrids_in_decades": 0.8, "in_HSE06": {"coupling_eV_per_u½Å": 0.011, "coupling_taken_at": "Hg_Zr(-1)", "Sommerfeld_factor_at_300_K": 26.0, "coefficient_at_300_K_cm³_per_s": 5.7e-08, "cross_section_cm²": {"150 K": 1.1e-14, "450 K": 9.5e-15}, "its_activation_energy_near_300_K_eV": 0.0}}, "agreement_between_methods": {"the_level_lies": {"in the gap's lower half": "HSE06, DD-r²SCAN, HISS and r²SCAN"}, "the_lower_barrier_on_the_curves_is": {"the hole's": "HSE06, DD-r²SCAN, HISS and r²SCAN"}, "the_electron's_capture_is": {"inverted": "HSE06, DD-r²SCAN, HISS and r²SCAN"}, "the_hole's_capture_is": {"inverted": "HSE06, DD-r²SCAN, HISS and r²SCAN"}, "range_of_λ_among_the_hybrids_as_percent_of_its_mean": 20}, "atoms_in_HSE06": {"orbital_that_takes_the_carrier": "By Löwdin's projections at x = 0.5 and one k-point, which can make like atoms differ, it has 30% on O2 (mostly p), 19% on O1 (mostly p), 17% on Hg1 (mostly d), 9% on O3 (mostly p) and 8% on O5 (mostly p), and 2% on the half of the atoms that is furthest from the defect.", "bonds_and_near_distances_that_change_most_Å_from_-1_to_-2": ["O2–Hg1 2.190 → 2.420", "O5–Hg1 2.320 → 2.458", "O8–Zr1 2.156 → 2.256", "Zr2–O2 2.078 → 1.981", "O1–Hg1 2.112 → 2.206", "O2–Zr1 2.108 → 2.014"], "columns": "atom | place at x = 0, in Å from the defect's middle | move to x = 1, in Å | moments at x = 0 and 1, in μB | Bader charges likewise", "nearest_atoms": ["Hg1 | 0.00 0.00 0.00 | 0.03 -0.04 0.15 | 0.20 0.00 | 1.33 1.19", "O1 | -1.83 1.02 -0.26 | -0.01 0.04 -0.02 | 0.18 0.00 | -1.17 -1.27", "O2 | -0.75 -0.81 -1.89 | 0.01 0.01 -0.13 | 0.35 0.00 | -1.09 -1.29", "O3 | 0.79 1.40 1.53 | 0.04 0.10 0.09 | 0.08 0.00 | -1.28 -1.32", "O4 | -1.14 -1.77 0.87 | 0.01 -0.03 -0.01 | -0.01 0.00 | -1.27 -1.26", "O5 | 1.69 -1.26 -0.96 | 0.09 -0.05 -0.05 | 0.10 0.00 | -1.30 -1.35", "O6 | 1.33 1.61 -1.23 | -0.03 -0.03 0.03 | 0.00 0.00 | -1.34 -1.34", "O7 | 1.31 -1.28 1.87 | 0.00 0.02 0.00 | 0.00 0.00 | -1.35 -1.35", "Zr1 | -2.48 0.36 -2.13 | 0.08 -0.03 0.01 | 0.01 0.00 | 2.73 2.72", "Zr2 | 0.54 -2.31 -2.54 | -0.04 0.05 -0.01 | 0.00 0.00 | 2.73 2.71", "O8 | -4.06 1.46 -1.15 | -0.05 0.00 -0.01 | 0.01 0.00 | -1.38 -1.39", "O9 | -0.27 -1.60 -4.41 | 0.04 -0.07 -0.10 | 0.02 0.00 | -1.33 -1.34"]}, "curves_in_HSE06": {"columns": "x | Q in u½Å | the cell's energy in eV above its own minimum, of Hg_Zr(-1) | of Hg_Zr(-2). Brackets mark a point that the curve leaves out, as one charge's electrons are changing their state there or before it, and a dash one that wasn't obtained.", "points": ["-1.75 | -5.12 | 2.631 | 6.105", "-1.34 | -3.90 | 1.427 | 4.237", "-0.91 | -2.66 | 0.624 | 2.742", "-0.47 | -1.38 | 0.156 | 1.571", "0.00 | 0.00 | 0.000 | 0.704", "0.25 | 0.73 | 0.040 | 0.391", "0.50 | 1.46 | 0.155 | 0.172", "0.75 | 2.19 | 0.333 | 0.043", "1.00 | 2.92 | 0.549 | 0.000", "1.45 | 4.24 | (0.952) | 0.138", "1.94 | 5.67 | (1.579) | 0.600", "2.44 | 7.12 | – | 1.403", "2.96 | 8.63 | – | 2.605"]}, "host_crystal": {"primitive_cell_Å": ["5.1534 0.0000 -0.0098", "0.0000 5.2249 0.0000", "-0.8617 0.0000 5.2606"], "supercell_matrix": [[-1, -2, -1], [1, -2, 1], [-2, 1, 1]], "nearest_image_Å": 12.5, "means_over_directions_in_r²SCAN": {"optical_permittivity": 4.86, "static_permittivity": 20.1, "mean_longitudinal_optical_phonon_meV": 87}, "masses_of_one_band_and_valley_in_HSE06": {"electron": {"density_of_states": 3.1, "harmonic_mean": 1.4}, "hole": {"density_of_states": 3.3, "harmonic_mean": 2.6}}}, "notes_on_the_results": {"notes_with_values_in_HSE06_unless_they_name_another_method": ["Hg_Zr(-1) is never the lowest charge (a negative U), by at least 0.04 eV: 0 and -2 are equal at 1.39 eV from the valence band's edge.", "In DD-r²SCAN and HISS the carrier changes its orbital on the defect between the minima. The curves keep to one orbital, so barriers beyond that change are less sure."]}, "run_times": ["HSE06 relaxation and search for lower electronic states in our DFT code, 3 runs (144 atoms): 22 to 27 s each on one H200.", "HSE06 in our DFT code: both charges' relaxations, the points of both curves, and the searches for lower electronic states (144 atoms): 157 s on one H200.", "HSE06 relaxation of the perfect supercell, and band edges in the primitive cell, in our DFT code (144 atoms): 16 s on one H200.", "HSE06 electron–phonon couplings with the band edges in our DFT code (144 atoms): 125 s on one H200.", "DD-r²SCAN in our DFT code: both charges' relaxations, the points of both curves, and the searches for lower electronic states (144 atoms): 231 s on one H200.", "DD-r²SCAN relaxation of the perfect supercell, and band edges in the primitive cell, in our DFT code (144 atoms): 24 s on one H200.", "HISS in our DFT code: both charges' relaxations, the points of both curves, and the searches for lower electronic states (144 atoms): 242 s on one H200.", "HISS relaxation of the perfect supercell, and band edges in the primitive cell, in our DFT code (144 atoms): 33 s on one H200.", "r²SCAN in our DFT code: both charges' relaxations, the points of both curves, and the searches for lower electronic states (144 atoms): 888 s on 32 vCPUs (Intel Xeon).", "r²SCAN relaxation of the perfect supercell, and band edges in the primitive cell, in our DFT code (144 atoms): 12 s on 32 vCPUs (AMD EPYC)."]}